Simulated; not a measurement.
{"formula": "SrPbO3", "space_group": "Pnma", "property": "the band gap in LAK, TASK, mTASK or HLE17, semilocal stand-ins for a hybrid", "method": {"name": "a meta-GGA made for gaps, starting from the crystal as relaxed in r²SCAN", "program": "VASP 6.6.1", "settings": {"functional": "LAK"}, "run_in": "LAK", "in_general": "Each meta-GGA is self-consistent on the ground state's structure and magnetic order, without spin–orbit coupling. Against measured gaps, our mean signed errors for s–p semiconductors and for insulators over 4.5 eV were: TASK +0.1 and −0.5 eV, mTASK +0.4 and +0.5, LAK −0.2 and −2.4, HLE17 −0.3 and −1.7, and r²SCAN −0.6 and −2.5. All were low for oxides with empty d shells, and TASK averaged −0.7 in oxides and fluorides. VASP gives the levels, and our own scripts find the band edges. Any check in GPAW calls Libxc through a wrapper of our own for LAK and HLE17, and makes some of its PAW files afresh."}, "structure": {"cell": {"a": 6.013, "b": 8.355, "c": 5.876}, "sites": [["Sr", "4c", 0.0491, 0.25, 0.4875], ["Pb", "4a", 0, 0, 0], ["O", "4c", 0.4639, 0.25, 0.597], ["O", "8d", 0.2045, 0.5511, 0.7016]], "relaxed_in": "r²SCAN", "starting_structure": "a measured one from the Crystallography Open Database"}, "values": {"band_gap_in_LAK_in_eV": 1.11, "excess_of_the_least_direct_gap_over_the_band_gap_in_LAK_in_eV": 0}, "notes_on_the_results": {"notes": ["Band gap in LAK, by VASP, on the structure that r²SCAN gave: 1.11 eV, direct, at Γ.", "Band gap in r²SCAN itself, by our DFT code in the ground state: 1.00 eV, direct, at Γ."]}, "run_times": {"this_calculation": ["VASP, LAK ground state and band-edge search (20 atoms, 36 k-points): 11 min on 16 vCPUs (AMD EPYC)."]}}